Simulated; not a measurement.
{"formula": "K2SrZrSe4", "space_group": "P2/m", "property": "electric field gradients and quadrupole couplings", "method": {"name": "r²SCAN+rVV10", "program": "dft", "known_error": "In our tests on 74 crystals, 83 quadrupole couplings of various elements lay typically 10% from the measured ones, and within 25% four times in five, though small ones can be far off."}, "notes": ["The gradients are for atoms at rest. Vzz is the tensor's principal value of largest size. A coupling is the size of eQVzz/h, for the isotope's tabulated quadrupole moment Q (Stone, IAEA, INDC(NDS)-0833, 2021). A site's number counts its element's sites in the structure's order."], "caution": "Some of these results are doubtful; see the notes after them.", "values": {"sites": {"K1": {"Vzz_1e21_V_per_m2": -0.97, "asymmetry": 0.89, "Vzz_axis": "at 42° to its shortest bond (to Se)", "isotope": "39K", "quadrupole_coupling_size_MHz": 1.41, "highest_NQR_line_MHz": 0.794}, "K2": {"Vzz_1e21_V_per_m2": -1.79, "asymmetry": 0.39, "Vzz_axis": "at 46° to its shortest bond (to Se)", "isotope": "39K", "quadrupole_coupling_size_MHz": 2.61, "highest_NQR_line_MHz": 1.34}, "Sr": {"Vzz_1e21_V_per_m2": -2.99, "asymmetry": 0.88, "isotope": "87Sr", "quadrupole_coupling_size_MHz": 22.1, "highest_NQR_line_MHz": 3.44}, "Zr": {"Vzz_1e21_V_per_m2": -7.45, "asymmetry": 0.27, "isotope": "91Zr", "quadrupole_coupling_size_MHz": 31.7, "highest_NQR_line_MHz": 9.38}, "Se1": {"Vzz_1e21_V_per_m2": 6.8, "asymmetry": 0.57}, "Se2": {"Vzz_1e21_V_per_m2": -12.0, "asymmetry": 0.34}}}, "structure": {"cell": {"a": 7.411, "b": 4.153, "c": 7.875, "beta": 107.21}, "sites": [["K", "1a", 0, 0, 0], ["K", "1e", 0.5, 0.5, 0], ["Sr", "1f", 0, 0.5, 0.5], ["Zr", "1g", 0.5, 0, 0.5], ["Se", "2m", 0.2726, 0, 0.7096], ["Se", "2n", 0.2919, 0.5, 0.2979]], "relaxed_in": "r²SCAN+rVV10", "starting_structure": "a calculated one from the Alexandria database"}, "ground_state": {"method": "r²SCAN+rVV10", "program": "dft", "energy_above_hull_meV_per_atom": 27, "magnetic_order": "none"}, "notes_on_the_results": {"notes": ["Where the asymmetry is near 1, Vzz's sign and axis say little.", "The remaining notes are on the crystal's structure and ground state.", "At its size, the gap in r²SCAN+rVV10 is typically 20 to 40% too narrow, by our tests, and can be under half the real one."]}, "run_times": {"this_property": ["r²SCAN+rVV10 single point with electric field gradients (8 atoms, 168 k-points): 38 s on 4 vCPUs (Intel Xeon)."]}}